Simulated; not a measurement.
{"series": "Responses to fields and strains: Fluorite oxides with 6 Er on cation sites and 3 anion vacancies, in a cell of 32 formula units, stress-free", "what_changes": "the host", "about": "These values are gathered from the members' own records, and the series may have further members that aren't given here. A pair of members is compared in the methods that have both. The methods disagree on it if two put it in opposite orders, each by more than any stated margin, and it's otherwise too close to tell if one is within that margin. Signs are counted likewise. A percentage is null where the mean size is within the margin. Agreement between methods doesn't show that they're right.", "quantities": [{"quantity": "the polar phase's mean static permittivity", "methods_and_checks": ["DFT, for one domain at 0 K, from structures that the learned potential PET-MAD proposed. Each functional has its own relaxations. Against measurements, the static permittivity of stress-free cells in r²SCAN+rVV10 had errors of −31 to +145% (8 values) in HfO2 and its alloys and −11 to +27% (6 values) in ZrO2 and its alloys."], "members": [{"member": "Hf0.5Zr0.5O2", "note": "In r²SCAN+rVV10, r²SCAN, LDA and HSE06 the polar cell lies 25 to 32% of the way from the pure phase to the antipolar phase or the tetragonal phase, so its piezoelectric constants can be far from an undistorted one's. Of two searches for the stress-free polar phase, before any neutral vacancy was added, the less distorted cell was kept, which lay 25% of the way to another phase or variant. The other, at 38%, was 22 meV per formula unit lower in r²SCAN+rVV10.", "r²SCAN+rVV10": 25.4, "r²SCAN": 25.6, "PBEsol": 26.6, "LDA": 31.3, "HSE06": 24.9}, {"member": "HfO2", "note": "In every method the polar cell lies 40 to 42% of the way from the pure phase to the tetragonal phase, so its piezoelectric constants can be far from an undistorted one's. The polar phase's ions don't respond linearly to fields of ±1 MV/cm in r²SCAN+rVV10, so its linear values may hold only for much smaller ones.", "r²SCAN+rVV10": 25.0, "r²SCAN": 24.8, "PBEsol": 28.1, "HSE06": 24.1}, {"member": "ZrO2", "note": "In every method the polar cell lies 37 to 38% of the way from the pure phase to the tetragonal phase, so its piezoelectric constants can be far from an undistorted one's. Of two searches for the stress-free polar phase, before any neutral vacancy was added, the less distorted cell was kept, which lay 38% of the way to another phase or variant. The other, at 40%, was 6 meV per formula unit lower in r²SCAN+rVV10. The polar phase's ions don't respond linearly to fields of ±1 MV/cm in r²SCAN+rVV10, so its linear values may hold only for much smaller ones.", "r²SCAN+rVV10": 29.8, "r²SCAN": 29.0, "PBEsol": 30.6, "HSE06": 27.4}], "agreement": {"margin": 0.3, "all methods": {"on_each_member's_sign": {"agree": 3, "disagree": 0}, "on_each_pair's_order": {"agree": 2, "disagree": 1}}, "r²SCAN against r²SCAN+rVV10": {"on_each_member's_sign": {"agree": 3, "disagree": 0}, "on_each_pair's_order": {"agree": 3, "disagree": 0}, "mean_difference": -0.267, "mean_absolute_difference_as_percent_of_the_mean_size": 1.5, "mean_absolute_difference_in_changes_between_members_as_percent_of_their_mean_size": 20.8}, "PBEsol against r²SCAN+rVV10": {"on_each_member's_sign": {"agree": 3, "disagree": 0}, "on_each_pair's_order": {"agree": 2, "disagree": 1}, "mean_difference": 1.7, "mean_absolute_difference_as_percent_of_the_mean_size": 6.4, "mean_absolute_difference_in_changes_between_members_as_percent_of_their_mean_size": 47.9}, "HSE06 against r²SCAN+rVV10": {"on_each_member's_sign": {"agree": 3, "disagree": 0}, "on_each_pair's_order": {"agree": 3, "disagree": 0}, "mean_difference": -1.27, "mean_absolute_difference_as_percent_of_the_mean_size": 4.7, "mean_absolute_difference_in_changes_between_members_as_percent_of_their_mean_size": 39.6}}}, {"quantity": "the polar phase's e33, in C/m²", "methods_and_checks": ["DFT, for one domain at 0 K, from structures that the learned potential PET-MAD proposed. Each functional has its own relaxations. Signs are for an axis along the polarisation, as counted from the fluorite structure. This quantity wasn't checked against measurements in HfO2 or ZrO2."], "members": [{"member": "Hf0.5Zr0.5O2", "note": "In r²SCAN+rVV10, r²SCAN, LDA and HSE06 the polar cell lies 25 to 32% of the way from the pure phase to the antipolar phase or the tetragonal phase, so its piezoelectric constants can be far from an undistorted one's. Of two searches for the stress-free polar phase, before any neutral vacancy was added, the less distorted cell was kept, which lay 25% of the way to another phase or variant. The other, at 38%, was 22 meV per formula unit lower in r²SCAN+rVV10.", "r²SCAN": -0.54, "PBEsol": -0.53, "LDA": 0.25, "HSE06": -0.49}, {"member": "HfO2", "note": "In every method the polar cell lies 40 to 42% of the way from the pure phase to the tetragonal phase, so its piezoelectric constants can be far from an undistorted one's. The polar phase's ions don't respond linearly to fields of ±1 MV/cm in r²SCAN+rVV10, so its linear values may hold only for much smaller ones.", "PBEsol": 0.27, "HSE06": -0.01}, {"member": "ZrO2", "note": "In every method the polar cell lies 37 to 38% of the way from the pure phase to the tetragonal phase, so its piezoelectric constants can be far from an undistorted one's. Of two searches for the stress-free polar phase, before any neutral vacancy was added, the less distorted cell was kept, which lay 38% of the way to another phase or variant. The other, at 40%, was 6 meV per formula unit lower in r²SCAN+rVV10. The polar phase's ions don't respond linearly to fields of ±1 MV/cm in r²SCAN+rVV10, so its linear values may hold only for much smaller ones.", "r²SCAN": 0.09, "PBEsol": 0.1, "HSE06": 0.14}]}, {"quantity": "the polar phase's d33 with its plane clamped, in pm/V", "methods_and_checks": ["DFT, for one domain at 0 K, from structures that the learned potential PET-MAD proposed. Each functional has its own relaxations. Signs are for an axis along the polarisation, as counted from the fluorite structure. This quantity wasn't checked against measurements in HfO2 or ZrO2."], "members": [{"member": "Hf0.5Zr0.5O2", "note": "In r²SCAN+rVV10, r²SCAN, LDA and HSE06 the polar cell lies 25 to 32% of the way from the pure phase to the antipolar phase or the tetragonal phase, so its piezoelectric constants can be far from an undistorted one's. Of two searches for the stress-free polar phase, before any neutral vacancy was added, the less distorted cell was kept, which lay 25% of the way to another phase or variant. The other, at 38%, was 22 meV per formula unit lower in r²SCAN+rVV10.", "r²SCAN": -1.47, "PBEsol": -1.5, "LDA": 0.62, "HSE06": -1.32}, {"member": "HfO2", "note": "In every method the polar cell lies 40 to 42% of the way from the pure phase to the tetragonal phase, so its piezoelectric constants can be far from an undistorted one's. The polar phase's ions don't respond linearly to fields of ±1 MV/cm in r²SCAN+rVV10, so its linear values may hold only for much smaller ones.", "r²SCAN": -0.13, "PBEsol": 0.71}, {"member": "ZrO2", "note": "In every method the polar cell lies 37 to 38% of the way from the pure phase to the tetragonal phase, so its piezoelectric constants can be far from an undistorted one's. Of two searches for the stress-free polar phase, before any neutral vacancy was added, the less distorted cell was kept, which lay 38% of the way to another phase or variant. The other, at 40%, was 6 meV per formula unit lower in r²SCAN+rVV10. The polar phase's ions don't respond linearly to fields of ±1 MV/cm in r²SCAN+rVV10, so its linear values may hold only for much smaller ones.", "r²SCAN": 0.3, "PBEsol": 0.28, "HSE06": 0.39}]}, {"quantity": "the tetragonal phase's mean static permittivity", "methods_and_checks": ["DFT, for one domain at 0 K, from structures that the learned potential PET-MAD proposed. Each functional has its own relaxations. Against measurements, the static permittivity of stress-free cells in r²SCAN+rVV10 had errors of −31 to +145% (8 values) in HfO2 and its alloys and −11 to +27% (6 values) in ZrO2 and its alloys."], "members": [{"member": "Hf0.5Zr0.5O2", "note": "In r²SCAN+rVV10 it's nearer to the cubic phase than to the tetragonal one. In every method the tetragonal cell has distorted with the cell's own period, and only 55 to 62% of the Hf and Zr that could have eight bonds keep them. That can halve its permittivity.", "r²SCAN+rVV10": 28.9, "r²SCAN": 30.9, "PBEsol": 31.2, "LDA": 27.7, "HSE06": 29.2}, {"member": "HfO2", "note": "In r²SCAN+rVV10 it's nearer to the cubic phase than to the tetragonal one. In every method the tetragonal cell has distorted with the cell's own period, and only 43 to 49% of the Hf and Zr that could have eight bonds keep them. That can halve its permittivity. In r²SCAN+rVV10 the tetragonal cell would deform if it were wholly free, so its permittivity is only that of a held cell. The other methods weren't tested for that.", "PBEsol": 39.7, "HSE06": 28.5}, {"member": "ZrO2", "note": "In r²SCAN+rVV10 it's nearer to the cubic phase than to the tetragonal one. In r²SCAN, PBEsol, LDA and HSE06 the tetragonal cell has distorted with the cell's own period, and only 43 to 74% of the Hf and Zr that could have eight bonds keep them. That can halve its permittivity.", "r²SCAN+rVV10": 32.4, "r²SCAN": 32.1, "PBEsol": 35.1, "LDA": 30.9, "HSE06": 30.5}]}, {"quantity": "the monoclinic phase's mean static permittivity", "methods_and_checks": ["DFT, for one domain at 0 K, from structures that the learned potential PET-MAD proposed. Each functional has its own relaxations. Against measurements, the static permittivity of stress-free cells in r²SCAN+rVV10 had errors of −31 to +145% (8 values) in HfO2 and its alloys and −11 to +27% (6 values) in ZrO2 and its alloys."], "members": [{"member": "Hf0.5Zr0.5O2", "r²SCAN+rVV10": 17.5, "r²SCAN": 17.9, "PBEsol": 18.3, "LDA": 17.4, "HSE06": 17.3}, {"member": "HfO2", "r²SCAN+rVV10": 16.5, "r²SCAN": 16.9, "PBEsol": 17.4, "LDA": 16.7, "HSE06": 16.3}, {"member": "ZrO2", "r²SCAN+rVV10": 18.6, "r²SCAN": 19.0, "PBEsol": 19.4, "LDA": 18.3, "HSE06": 18.4}], "agreement": {"margin": 0.2, "all methods": {"on_each_member's_sign": {"agree": 3, "disagree": 0}, "on_each_pair's_order": {"agree": 3, "disagree": 0}}, "r²SCAN against r²SCAN+rVV10": {"on_each_member's_sign": {"agree": 3, "disagree": 0}, "on_each_pair's_order": {"agree": 3, "disagree": 0}, "mean_difference": 0.4, "mean_absolute_difference_as_percent_of_the_mean_size": 2.3, "mean_absolute_difference_in_changes_between_members_as_percent_of_their_mean_size": 0.0}, "PBEsol against r²SCAN+rVV10": {"on_each_member's_sign": {"agree": 3, "disagree": 0}, "on_each_pair's_order": {"agree": 3, "disagree": 0}, "mean_difference": 0.833, "mean_absolute_difference_as_percent_of_the_mean_size": 4.8, "mean_absolute_difference_in_changes_between_members_as_percent_of_their_mean_size": 4.8}, "LDA against r²SCAN+rVV10": {"on_each_member's_sign": {"agree": 3, "disagree": 0}, "on_each_pair's_order": {"agree": 3, "disagree": 0}, "mean_difference": -0.0667, "mean_absolute_difference_as_percent_of_the_mean_size": 1.1, "mean_absolute_difference_in_changes_between_members_as_percent_of_their_mean_size": 23.8}, "HSE06 against r²SCAN+rVV10": {"on_each_member's_sign": {"agree": 3, "disagree": 0}, "on_each_pair's_order": {"agree": 3, "disagree": 0}, "mean_difference": -0.2, "mean_absolute_difference_as_percent_of_the_mean_size": 1.1, "mean_absolute_difference_in_changes_between_members_as_percent_of_their_mean_size": 0.0}}}]}